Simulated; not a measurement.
{"formula": "K2LiLaBr6", "space_group": "P2_1/c", "property": "Bader charges", "method": {"name": "r²SCAN+rVV10, with Bader's analysis of the density", "program": "our DFT code", "known_error": "In our tests on over 100 crystals, our DFT code's and VASP's mean charges of an element differed by 0.01 e in the median, and by about 0.3 e at most, in perchlorates, where our DFT code's match a calculation with all the electrons."}, "notes": ["A Bader charge is not an oxidation state: in a salt it's usually smaller, and in an alloy it also counts how the atoms share the space.", "Our own script averages the atoms' charges, and gives any maximum of the density on a bond between two like atoms of a non-metal or metalloid to those atoms.", "The remaining notes are on the crystal's structure and ground state.", "The gap of a halide in r²SCAN+rVV10 is typically 25 to 35% too narrow, by our tests."], "structure": {"cell": {"a": 7.432, "b": 7.95, "c": 12.992, "beta": 123.86}, "sites": [["K", "4e", 0.2165, 0.0837, 0.7465], ["Li", "2a", 0, 0, 0], ["La", "2d", 0.5, 0, 0.5], ["Br", "4e", 0.125, 0.2002, 0.4455], ["Br", "4e", 0.2534, 0.6876, 0.4478], ["Br", "4e", 0.3465, 0.0257, 0.2389]], "relaxed_in": "r²SCAN+rVV10", "starting_structure": "a calculated one from the Alexandria database"}, "values": {"mean_charges_e": {"K": 0.85, "Li": 0.92, "La": 2.0, "Br": -0.77}, "mean_basin_volumes_Å3": {"K": 21.9, "Li": 4.0, "La": 21.4, "Br": 41.5}}, "ground_state": {"method": "r²SCAN+rVV10", "program": "our DFT code", "energy_above_hull_meV_per_atom": 48, "magnetic_order": "none"}, "run_times": {"this_property": ["Our DFT code, r²SCAN+rVV10 single point with Bader charges (20 atoms, 72 k-points): 14 s on 16 vCPUs (AMD EPYC)."]}}